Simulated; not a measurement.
{"formula": "C13H13Cl4N2OSb", "space_group": "P-1", "property": "Bader charges", "method": {"name": "r²SCAN+rVV10, with Bader's analysis of the density", "program": "our DFT code", "known_error": "In our tests on over 100 crystals, our DFT code's and VASP's mean charges of an element differed by 0.01 e in the median, and by about 0.3 e at most, in perchlorates, where our DFT code's match a calculation with all the electrons."}, "notes": ["Sites are numbered by element in the order of the structure's list, and are given only where an element's atoms differ by 0.05 e or more.", "A Bader charge is not an oxidation state: in a salt it's usually smaller, and in an alloy it also counts how the atoms share the space.", "Our own script averages the atoms' charges, and gives any maximum of the density on a bond between two like atoms of a non-metal or metalloid to those atoms.", "The values leave out spin–orbit coupling.", "The remaining notes are on the crystal's structure and ground state.", "In a crystal of molecules, the gap in r²SCAN+rVV10 was typically 35 to 45% narrower than by G₀W₀ in our tests."], "values": {"mean_charges_e": {"N": -1.33, "H": 0.16, "Sb": 1.69, "C": 0.2, "O": -1.18, "Cl": -0.63}, "charges_of_unlike_sites_e": {"N1": -1.38, "N2": -1.28, "H1": 0.15, "H2": 0.57, "H3": 0.09, "H4": 0.11, "H5": 0.06, "H6": 0.04, "H7": 0.6, "H8": 0.1, "H9": 0.13, "H10": 0.01, "H11": 0.11, "H12": 0.1, "H13": 0.08, "C1": 0.52, "C2": 0.59, "C3": 0.03, "C4": 0.47, "C5": 0.57, "C6": 0.47, "C7": -0.04, "C8": -0.01, "C9": 0.02, "C10": -0.01, "C11": -0.03, "C12": -0.02, "C13": -0.02, "Cl1": -0.64, "Cl2": -0.61, "Cl3": -0.67, "Cl4": -0.6}, "mean_basin_volumes_Å3": {"N": 14.2, "H": 5.6, "Sb": 20.1, "C": 9.9, "O": 16.4, "Cl": 33.3}}, "structure": {"cell": {"a": 7.294, "b": 9.807, "c": 12.298, "alpha": 77.98, "beta": 72.33, "gamma": 74.4}, "sites": [["N", "2i", 0.0884, 0.1491, 0.1759], ["N", "2i", 0.1124, 0.1739, 0.9459], ["H", "2i", 0.014, 0.7594, 0.6748], ["H", "2i", 0.0066, 0.239, 0.1354], ["H", "2i", 0.0532, 0.2835, 0.7944], ["H", "2i", 0.1634, 0.0288, 0.4362], ["H", "2i", 0.1475, 0.5753, 0.0418], ["H", "2i", 0.1847, 0.4224, 0.9743], ["H", "2i", 0.2416, 0.5709, 0.8008], ["H", "2i", 0.2406, 0.0877, 0.6778], ["H", "2i", 0.3536, 0.8162, 0.3371], ["H", "2i", 0.3864, 0.5023, 0.9578], ["H", "2i", 0.4051, 0.8562, 0.7741], ["H", "2i", 0.467, 0.6994, 0.1598], ["H", "2i", 0.4862, 0.7158, 0.9521], ["Sb", "2i", 0.3127, 0.4254, 0.4389], ["C", "2i", 0.0746, 0.1464, 0.2867], ["C", "2i", 0.1275, 0.1833, 0.8349], ["C", "2i", 0.1715, 0.0273, 0.3472], ["C", "2i", 0.1926, 0.0382, 0.117], ["C", "2i", 0.2038, 0.0502, 0.9974], ["C", "2i", 0.2281, 0.5235, 0.9657], ["C", "2i", 0.2328, 0.0718, 0.7689], ["C", "2i", 0.2769, 0.9105, 0.2917], ["C", "2i", 0.2888, 0.9128, 0.175], ["C", "2i", 0.3118, 0.9311, 0.9396], ["C", "2i", 0.324, 0.9451, 0.8216], ["C", "2i", 0.395, 0.7951, 0.1135], ["C", "2i", 0.4052, 0.8043, 0.0001], ["O", "2i", 0.1814, 0.6194, 0.8688], ["Cl", "2i", 0.0312, 0.2964, 0.5364], ["Cl", "2i", 0.2863, 0.4215, 0.2454], ["Cl", "2i", 0.3697, 0.4427, 0.6642], ["Cl", "2i", 0.4524, 0.8025, 0.5563]], "relaxed_in": "r²SCAN+rVV10", "starting_structure": "a measured one from the Crystallography Open Database"}, "ground_state": {"method": "r²SCAN+rVV10", "program": "our DFT code", "energy_above_hull_meV_per_atom": 178, "magnetic_order": "none"}, "notes_on_the_results": {"notes": ["The remaining notes are on the crystal's structure and ground state.", "Its volume ends 6% smaller than in the measured structure from which it began. The calculation leaves out thermal and zero-point expansion."]}, "run_times": {"this_property": ["Our DFT code, r²SCAN+rVV10 single point with Bader charges (68 atoms, 56 k-points): 70 s on 16 vCPUs (Intel Xeon)."]}}